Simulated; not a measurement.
{"formula": "Sr2Ni2In", "space_group": "C2/c", "property": "relaxed structure and formation energy", "method": {"name": "r²SCAN", "program": "dft", "known_error": "On alloys and other crystals with few anions or none in our tests, it missed measured formation enthalpies by 0.05 eV per atom and volumes by 1.5% on average. Its competing phases and elements may have used any of our builds. Put on one zero, their energies agreed within 0.13 meV per atom in nine of ten, but about one magnetic run in fifty ended in another state."}, "notes": ["A learned potential took the relaxation's first steps, and DFT finished it. No distortion of lower symmetry was looked for, except any that an order of spins or orbitals brings, so the crystal may be unstable against one.", "The hull is built from a list of measured and predicted phases of these elements, in the same method. Most of those were relaxed by a learned potential and then loosely by DFT, which in a few left the potential's cell as it was.", "In our tests the cohesive energies of 22 transition metals missed by 0.4 eV per atom on average, and a compound carries its elements' errors in proportion.", "The states at the Fermi level are averaged over about 0.1 eV.", "The formation energy is relative to fcc Sr (ferromagnetic in r²SCAN, unlike the real metal; the moments lower that metal by about 8 meV per Sr atom), ferromagnetic fcc Ni and tetragonal In.", "Our list of phases has no other structure of this formula, so none was compared."], "structure": {"cell": {"a": 10.035, "b": 6.022, "c": 8.013, "beta": 102.5}, "sites": [["Sr", "8f", 0.1473, 0.1368, 0.1452], ["Ni", "8f", 0.146, 0.351, 0.5035], ["In", "4e", 0, 0.6145, 0.25]], "relaxed_in": "r²SCAN", "before_relaxation": {"source": "a calculated one, made by putting other elements into a structure from the Materials Project or the Crystallography Open Database and relaxing it with the learned potential PET-OMat", "space_group": "C2/c", "cell": {"a": 10.117, "b": 6.022, "c": 8.071, "beta": 102.4}, "sites": [["Sr", "8f", 0.1467, 0.1387, 0.1453], ["Ni", "8f", 0.1472, 0.351, 0.5027], ["In", "4e", 0, 0.6179, 0.25]]}}, "values": {"formation_energy_eV_per_atom": -0.165, "energy_above_hull_meV_per_atom": 93, "cohesive_energy_eV_per_atom": 3.22, "band_gap_eV": 0.0, "states_at_fermi_level_per_eV_per_atom": 0.52, "unenhanced_sommerfeld_coefficient_mJ_per_K2_per_mol_of_atoms": 1.24, "density_g_per_cm3": 5.72, "volume_Å3_per_atom": 23.64, "magnetic_order": "none", "dimensions_of_bonding": 3, "is_polar": false, "nearest_neighbours_Å": {"Ni–Ni": 2.43, "Ni–In": 2.71, "Sr–Ni": 3.12}, "neighbours": {"Sr": "6 Ni at 3.12 to 3.29 Å, 4 In at 3.42 to 3.65 Å and 5 Sr at 3.69 to 3.83 Å", "Ni": "1 Ni at 2.43 Å, 2 In at 2.71 and 2.74 Å and 6 Sr at 3.12 to 3.29 Å", "In": "4 Ni (2 at 2.71 and 2 at 2.74 Å) and 8 Sr at 3.42 to 3.65 Å [distorted icosahedron]"}, "lowest_mixture_of_other_formulas": [{"formula": "Ni", "share_of_atoms": 0.4}, {"formula": "Sr28In11", "space_group": "Imm2", "share_of_atoms": 0.339, "formation_energy_eV_per_atom": -0.388, "structure_is_from": "the Materials Project"}, {"formula": "Sr3In2", "space_group": "C2/c", "share_of_atoms": 0.261, "formation_energy_eV_per_atom": -0.484, "structure_is_by_analogy": true}], "energy_above_that_mixture_meV_per_atom": 93}, "notes_on_the_results": {"notes": ["The relaxed crystal is itself among the listed phases, one built by analogy with a form of Sr₂Pd₂In.", "No lower state came from starting with parallel or opposed spins."]}, "run_times": {"relaxation_and_ground_state": ["The learned potential PET-OMat, first guess at the structure, which DFT may not use (10 atoms): 15 s on 4 vCPUs (Intel Xeon).", "r²SCAN single point, 2 runs (10 atoms): 15 s (144 k-points, light settings) and 17 s (48 k-points, spin-polarised) on 4 vCPUs (AMD EPYC).", "r²SCAN single point, 9 runs: from 9 s to 17 s (both of those: 10 atoms, 144 k-points, spin-polarised, light settings) on 16 vCPUs (AMD EPYC), summing to 1.9 min.", "r²SCAN relaxation (10 atoms, 192 k-points, 5 steps): 15 s on 16 vCPUs (AMD EPYC).", "r²SCAN single point with band energies (10 atoms, 192 k-points, bands at 268 k-points): 21 s on 16 vCPUs (AMD EPYC).", "Together these used 44 vCPU-minutes."]}}